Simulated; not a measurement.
{"formula": "Ba2(BO3)Br", "space_group": "P-3m1", "property": "relaxed structure and formation energy", "method": {"name": "r²SCAN", "program": "dft", "known_error": "On oxides and halides in our tests, it missed measured formation enthalpies by 0.07 eV per atom and volumes by 1% on average. Its competing phases and elements may have used any of our builds. Put on one zero, their energies agreed within 0.13 meV per atom in nine of ten, but about one magnetic run in fifty ended in another state."}, "notes": ["A learned potential took the relaxation's first steps, and DFT finished it. No distortion of lower symmetry was looked for, except any that an order of spins or orbitals brings, so the crystal may be unstable against one.", "The hull is built from a list of measured and predicted phases of these elements, in the same method. Most of those were relaxed by a learned potential and then loosely by DFT, which in a few left the potential's cell as it was.", "A label such as Ba1 counts that element's sites, in the structure's order.", "Our list of phases has no other structure of this formula, so none was compared.", "The gap in r²SCAN is typically 20 to 30% too narrow, by our tests."], "structure": {"cell": {"a": 5.527, "c": 11.089}, "sites": [["Ba", "2d", "1/3", "2/3", 0.0733], ["Ba", "2d", "1/3", "2/3", 0.7019], ["B", "2c", 0, 0, 0.1322], ["O", "6i", 0.1449, 0.8551, 0.8681], ["Br", "2d", "1/3", "2/3", 0.3874]], "relaxed_in": "r²SCAN", "before_relaxation": {"source": "a calculated one from the Open Quantum Materials Database", "space_group": "P-3m1", "cell": {"a": 5.532, "c": 10.981}, "sites": [["Ba", "2d", "1/3", "2/3", 0.0744], ["Ba", "2d", "1/3", "2/3", 0.6969], ["B", "2c", 0, 0, 0.1345], ["O", "6i", 0.1454, 0.8546, 0.8658], ["Br", "2d", "1/3", "2/3", 0.3888]]}}, "values": {"formation_energy_eV_per_atom": -2.965, "energy_above_hull_meV_per_atom": 0, "cohesive_energy_eV_per_atom": 5.84, "band_gap_eV": 3.97, "gap_is_direct": true, "least_direct_gap_eV": 3.97, "density_g_per_cm3": 4.68, "volume_Å3_per_atom": 20.96, "magnetic_order": "none", "dimensions_of_bonding": 3, "is_polar": false, "nearest_neighbours_Å": {"B–O": 1.39, "Ba–O": 2.58, "Ba–Br": 3.34}, "neighbours": {"Ba1": "9 O (6 at 2.85 and 3 at 2.90 Å) and 1 Br at 3.48 Å", "Ba2": "3 O at 2.58 Å and 4 Br (3 at 3.34 and 1 at 3.49 Å)", "B": "3 O at 1.39 Å", "O": "1 B at 1.39 Å and 4 Ba (1 at 2.58, 2 at 2.85 and 1 at 2.90 Å)", "Br": "5 Ba (3 at 3.34, 1 at 3.48 and 1 at 3.49 Å)"}, "shortest_distances_of_other_pairs_Å": {"Ba–B": 3.26, "Ba–Ba": 3.58}, "lowest_mixture_of_other_formulas": [{"formula": "Ba5(BO3)3Br", "space_group": "C222_1", "share_of_atoms": 0.643, "formation_energy_eV_per_atom": -3.005, "structure_is_from": "the Materials Project"}, {"formula": "Ba3(BO3)Br3", "space_group": "P-1", "share_of_atoms": 0.357, "formation_energy_eV_per_atom": -2.843, "structure_is_from": "the Materials Project"}], "energy_above_that_mixture_meV_per_atom": -18}, "notes_on_the_results": {"notes": ["Through its 9 O and 1 Br, Ba1 shares faces with 7 Ba, edges with 3 B, and corners with 7 Ba and 3 B. Through its 3 O and 4 Br, Ba2 shares faces with 4 Ba, edges with 3 Ba, and corners with 7 Ba and 3 B. Through its 3 O, B shares edges with 3 Ba, and corners with 6 Ba.", "The formation energy is relative to bcc Ba, α-rhombohedral B, O₂ molecules and solid Br₂.", "The relaxed crystal is itself among the listed phases, one from OQMD.", "No moments survive from a start with parallel spins.", "The band gap is direct, at Γ. The valence bands are as high at A, to within 0.01 eV."]}, "run_times": {"relaxation_and_ground_state": ["r²SCAN single point, 2 runs (14 atoms): 9 s (36 k-points, spin-polarised) and 13 s (196 k-points) on 4 vCPUs (AMD EPYC).", "r²SCAN relaxation (14 atoms, 36 k-points, 5 steps): 11 s on 4 vCPUs (AMD EPYC).", "r²SCAN single point with band energies, 2 runs (14 atoms, 36 k-points): 8 s (bands at 14 k-points) and 13 s (bands at 51 k-points) on 4 vCPUs (AMD EPYC).", "Together these used 3.6 vCPU-minutes."]}}